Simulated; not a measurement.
{"formula": "NiIrGe2", "space_group": "Pmn2_1", "property": "optical response and colour of a metal", "method": {"name": "r²SCAN", "program": "dft", "known_error": "In our tests on 21 metals, its reflectance near 633 nm missed the measured one by 4 percentage points in the median, but by 19 to 28 in copper, TiN and AuAl₂, and in an earlier test by 38 in VN."}, "notes": ["The spectrum is that of independent particles, without local fields or spin–orbit coupling. The free electrons' damping isn't calculated, but taken as 0.1 eV. The transitions between bands are smeared by 0.1 eV, and their lifetimes, which would smooth peaks and dips, are left out.", "A reflectance is a flat surface's at normal incidence, and the colour is that of its mirror reflection in daylight. They and ε are means over polarisations. The film is free-standing and has that mean ε, and the sunlight is AM1.5G. The sphere is far smaller than the wavelength, and a value for a range is a mean over photon energy.", "The lowest plasmon is taken as the first energy at which ε₁ rises through zero with an ε₂ under 2, or under 5 if that zero is sharp. The strongest peak of energy loss can lie far higher. Over 8 eV ε₁ often grazes zero, so the plasmon can be many eV wide, and another zero could have counted. Its energy hasn't been tested against measurement."], "structure": {"cell": {"a": 3.586, "b": 5.337, "c": 6.101}, "sites": [["Ni", "2a", 0, 0.2493, 0], ["Ir", "2a", 0, 0.7464, 0.0992], ["Ge", "2a", 0, 0.0535, 0.3877], ["Ge", "2a", 0, 0.5618, 0.7156]], "relaxed_in": "r²SCAN", "starting_structure": "a calculated one from the Open Quantum Materials Database"}, "values": {"unscreened_plasma_energy_of_free_electrons_eV": 3.64, "least_unscreened_plasma_energy_over_polarisations_eV": 2.46, "polarisation_of_plasmon_and_onset": "along a", "lowest_plasmon_eV": 20.17, "interband_onset_eV": null, "reflectance_percent": {"450 nm": 48, "550 nm": 51, "633 nm": 53, "650 nm": 53}, "permittivity_at_633_nm": {"ε1": 6.8, "ε2": 22}, "interband_ε2": {"0.5 eV": 4.9, "0.75 eV": 12, "1 eV": 24, "1.25 eV": 30, "1.5 eV": 28, "2 eV": 22, "3 eV": 16, "5 eV": 13}, "colour_CIELAB": {"L*": 77, "a*": 2, "b*": 4, "C*": 4}, "sunlight_absorbed_by_an_opaque_piece_percent": 48, "daylight_through_a_10_nm_film_percent": 24, "width_of_hyperbolic_range_eV": 0.12, "absorption_of_a_small_sphere_in_water_um2_per_um3": {"400 to 700 nm": 12, "700 to 1350 nm": 3.3}, "mean_interband_ε2_from_800_to_2500_nm": 21}, "ground_state": {"method": "r²SCAN", "program": "dft", "energy_above_hull_meV_per_atom": 0, "magnetic_order": "none"}, "notes_on_the_results": {"notes": ["The free electrons' plasma energy is 3.64 eV (5.0 along a, 2.5 along b and 2.9 along c). The plasmon is given for light polarised along a, where the crystal conducts best. That polarisation's ε₁ first rises through zero at 0.74 eV, but with an ε₂ of 17 that is too damped to count as a plasmon. The lowest zero that is sharp, or has little loss, is the plasmon at 20.17 eV.", "Up to 8 eV, the mean ε₂ of the transitions between bands has a local peak of 29 at 1.3 eV. For light polarised along a, the ε₂ of the transitions between bands is already over 1 at 0.3 eV, the lowest energy that is looked at, so no onset is given. A clear window, in which it stays under 1 just above the plasmon, is looked for only where the plasmon lies under 5 eV.", "At 633 nm, by axis, ε is −1.6 + 22i along a, 17 + 15i along b and 4.5 + 29i along c. Depending on the polarisation, it reflects 57% along a, 45% along b and 57% along c, a contrast of 12 points.", "The absorption of a small sphere of it in water has no strong, clear peak between 0.5 and 5 eV, but rises to 37 μm² per μm³ by 5 eV. The sphere's plasmon needs ε₁ near −3.5 and a small ε₂.", "From 0.52 eV to 0.64 eV the crystal is hyperbolic: ε₁ is negative for one polarisation and positive for another, and in both larger in size than ε₂. The loss matters least at 0.59 eV, where ε is −29 + 19i along a, 8.9 + 7.8i along b and 21 + 14i along c. Its lower end is set by the positive ε₁, and just beyond it ε is 11 + 12i along c. Its upper end is set by the negative ε₁, and just beyond it ε is −16 + 17i along a."]}, "run_times": {"this_property": ["r²SCAN single point with independent-particle optics (8 atoms, 504 k-points, 57 empty bands): 35 min on 4 vCPUs (AMD EPYC)."]}}